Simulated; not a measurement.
{"formula": "Sr3IrO6", "space_group": "P2_1/c", "property": "thermal expansion", "method": {"name": "the quasi-harmonic approximation to first order (Grüneisen's relation), by finite displacements in r²SCAN", "program": "The DFT code for the forces and stresses, with our own scripts for the phonons and their sums", "known_error": "In our test of r²SCAN on 31 insulators without moments, mostly simple and all bonded in three dimensions, which left out unsettled results, the mean coefficient near 300 K was typically 9% from the measured one, and nine in ten were within 20%."}, "notes": ["Wavevectors q are in the reciprocal axes of the conventional cell.", "The values leave out spin–orbit coupling.", "The remaining notes are on the crystal's structure and ground state.", "With spin–orbit coupling a gap in r²SCAN is usually too narrow, so it needn't be nearer the real one than the gap without.", "The magnetic orders were compared without spin–orbit coupling, which is strong on Ir, and can change which is lowest.", "r²SCAN can choose the wrong magnetic order, or give one to a crystal that really has none."], "caution": "Some of these results are doubtful; see the notes after them.", "structure": {"cell": {"a": 5.817, "b": 6.055, "c": 10.133, "beta": 124.63}, "sites": [["Sr", "2a", 0, 0, 0], ["Sr", "4e", 0.263, 0.0536, 0.7477], ["Ir", "2d", 0.5, 0, 0.5], ["O", "4e", 0.1819, 0.0416, 0.2812], ["O", "4e", 0.2764, 0.6765, 0.0455], ["O", "4e", 0.3919, 0.2355, 0.0608]], "relaxed_in": "r²SCAN", "starting_structure": "a calculated one from the Open Quantum Materials Database"}, "values": {"mean_linear_expansion_at_300_K_1e-6_per_K": null}, "ground_state": {"method": "r²SCAN", "program": "dft", "energy_above_hull_meV_per_atom": 14, "magnetic_order": "antiferromagnetic"}, "notes_on_the_results": {"notes": ["The expansion isn't settled, since its modes vary too much over the zone: a set of wavevectors and a finer one give mean linear coefficients of 9.0 and 8.4 × 10⁻⁶/K, and differ by up to 3.2 in one direction. The numbers that follow may be far off, and aren't counted as results. The phonons are frozen waves at one special wavevector, in a supercell of 80 atoms, with the crystal pulled and pushed by up to 0.8%. As a check, a set that samples the zone more coarsely (one special wavevector, in a supercell of 40 atoms) gives a mean coefficient of 9.0 × 10⁻⁶/K and a mean Grüneisen parameter of 1.33, both at 300 K. In one direction the two sets' coefficients differ by up to 3.2 × 10⁻⁶/K. Both sets were chosen by the learned potential PET-OMat, which gives 11.6 × 10⁻⁶/K for the mean coefficient at 300 K, on a structure that the potential relaxed and DFT didn't.", "At 300 K the mean linear coefficient is 8.4 × 10⁻⁶/K: 11.9 along a, 2.1 along b and 14.0 along c. The mean coefficient is 4.3 at 100 K, 7.1 at 200 K, 9.1 at 400 K, 9.4 at 500 K, 9.8 at 700 K and 9.9 at 1000 K, and averages 9.5 from 300 to 1000 K. By 1300 K its length in one direction has changed by over 1.7%, beyond which this first-order theory isn't trusted. At face value, and if the crystal stays solid, it gives 10.0 at 1300 K. The modes and the stiffness are kept as at 0 K, so above 300 K a real crystal's coefficient usually rises further than these do.", "At 300 K the coefficient is the mean Grüneisen parameter, 1.24, times the heat capacity, 2.30 J/(K cm³), over three times the bulk modulus, 112.7 GPa by Reuss's bound, all at the volume that zero-point motion gives at 0 K. The first two multiply to the thermal pressure coefficient, by which the pressure rises at fixed volume: 2.85 MPa/K. The full quasi-harmonic approximation, which lets the crystal soften as it swells and here, as a simplification, takes each frequency as a straight line in the strain, gives 8.8 × 10⁻⁶/K, and in insulators tends to overshoot.", "The lowest third of the modes, at 105 cm⁻¹ on average and with 59% of their kinetic energy on Sr, have a Grüneisen parameter of 1.22, and add 3.3 × 10⁻⁶/K to the mean coefficient. For the middle third (259 cm⁻¹, 64% on O) those are 1.37 and 3.3, and for the highest (524 cm⁻¹, 95% on O) 1.08 and 1.8. In the coarser set of wavevectors the parameters differ from these by up to 0.21, and the frequencies by up to 2%. Modes with a negative Grüneisen parameter cancel 5% of what the rest adds. In the coarser set that share is 0%.", "In so low a symmetry the expansion's principal directions needn't be the cell's axes. The three principal coefficients are 2.1, 8.9 and 14.3 × 10⁻⁶/K at 300 K. The lowest lies at 90° to a, 0° to b and 90° to c, and the highest at 41° to a, 90° to b and 14° to c. At that rate β changes by +0.23° for each 1000 K.", "Zero-point motion changes the static crystal's volume by +0.63%, and warming to 300 K by a further +0.47%, which makes 14.84 Å³ per atom. That takes the bulk modulus from the static crystal's 115.6 GPa to 110.6. The heat capacity at 300 K is 20.5 J/(K·mol of atoms) at constant volume, and 20.7 at constant pressure.", "The calculated modes' frequencies follow, in cm⁻¹ at the volume of 0 K, with each one's Grüneisen parameter under an even pressure in brackets. At q = (1/4, 1/4, 1/4): 49 (−3.25), 59 (0.18), 68 (0.84), 70 (0.63), 72 (0.30), 82 (0.42), 89 (2.43), 91 (1.23), 96 (1.36), 104 (1.62), 107 (1.95), 109 (1.68), 120 (1.58), 125 (2.00), 129 (2.19), 135 (1.63), 141 (1.62), 143 (2.16), 150 (2.13), 154 (1.82), 166 (2.00), 176 (1.86), 184 (1.97), 187 (1.67), 191 (1.85), 196 (1.69), 201 (1.56), 205 (1.50), 229 (2.26), 234 (2.32), 270 (0.66), 276 (0.64), 300 (0.79), 303 (0.77), 311 (1.23), 314 (1.21), 350 (0.64), 355 (0.62), 363 (0.70), 364 (0.88), 375 (0.71), 380 (0.86), 383 (0.84), 389 (0.90), 411 (0.86), 413 (0.91), 416 (0.89), 419 (0.87), 540 (1.58), 548 (1.57), 555 (1.34), 563 (1.43), 565 (1.43), 573 (1.41), 583 (1.34), 589 (1.13), 671 (1.10), 684 (1.02), 712 (0.94), 715 (0.93).", "In DFT the crystal has no imaginary mode at the wavevectors that were calculated for these numbers, near the volume that zero-point motion gives it. It is stable throughout the zone in the learned potential PET-OMat, on a structure that the potential relaxed and DFT didn't. Left out are defects, melting and other changes of phase, and any anharmonicity beyond the modes' shift with strain. The spins are held in their order of 0 K at every temperature, so the change of volume as that order is lost, as in Invar, is left out too, as is their heat capacity. Heat's excitation of an ion's low-lying d or f levels isn't calculated, so where such levels are unequally filled the axes can be far off.", "Its harmonic spectrum, by frozen waves, leaves it unsettled whether any mode is imaginary. The lowest came out at 7i cm⁻¹ at q = (1/2, 0, 0).", "The remaining notes are on the crystal's structure and ground state.", "The crystal lies 14 meV per atom above another structure of this formula, one built by analogy with a form of Sr₃WO₆, in space group P1.", "Without a U, the gap in r²SCAN of a compound with moments on an open d shell can be several times too narrow."]}, "run_times": {"this_property": ["The learned potential PET-OMat, relaxation, and quasi-harmonic phonons in supercells (20-atom unit cell): 2.1 min on 16 vCPUs (AMD EPYC).", "r²SCAN single point, 416 runs (spin-polarised): from 21 s (20 atoms, 200 k-points) to 10 min (80 atoms, 48 k-points) on 16 vCPUs, summing to 27 h.", "Together these used 437 vCPU-hours."]}}